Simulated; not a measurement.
{"formula": "Ba2IrPtAl4", "space_group": "Amm2", "property": "electric field gradients and quadrupole couplings", "method": {"name": "r²SCAN", "program": "dft", "known_error": "These runs use's own PAW data, which differ from the ground state's."}, "notes": ["The gradients are for atoms at rest. Vzz is the tensor's principal value of largest size. A coupling is the size of eQVzz/h, for the isotope's tabulated quadrupole moment Q (Stone, IAEA, INDC(NDS)-0833, 2021). A site's number counts its element's sites in the structure's order.", "Spin–orbit coupling is left out, which can move the gradients at and beside Ir and Pt. In our tests it moved some heavy elements' by next to nothing, and Bi's in Bi₂Se₃ by over half.", "We haven't compared a gradient at Pt with measurement, so the known error doesn't cover it."], "structure": {"cell": {"a": 7.35, "b": 4.277, "c": 12.36}, "sites": [["Ba", "2a", 0, 0, 0], ["Ba", "2b", 0.5, 0, 0.0841], ["Ir", "2a", 0, 0, 0.2597], ["Pt", "2b", 0.5, 0, 0.8204], ["Al", "4c", 0.1831, 0, 0.7352], ["Al", "4c", 0.3109, 0, 0.3484]], "relaxed_in": "r²SCAN", "starting_structure": "a calculated one from the Open Quantum Materials Database"}, "values": {"sites": {"Ba1": {"Vzz_1e21_V_per_m2": -17.3, "asymmetry": 0.69, "isotope": "137Ba", "quadrupole_coupling_size_MHz": 98.9, "highest_NQR_line_MHz": 53.2}, "Ba2": {"Vzz_1e21_V_per_m2": -16.8, "asymmetry": 0.59, "isotope": "137Ba", "quadrupole_coupling_size_MHz": 96.2, "highest_NQR_line_MHz": 50.8}, "Ir": {"Vzz_1e21_V_per_m2": 26.8, "asymmetry": 0.07, "Vzz_axis": "along c", "isotope": "191Ir", "quadrupole_coupling_size_MHz": 529, "highest_NQR_line_MHz": 265}, "Pt": {"Vzz_1e21_V_per_m2": 23.0, "asymmetry": 0.29}, "Al1": {"Vzz_1e21_V_per_m2": 4.01, "asymmetry": 0.3, "isotope": "27Al", "quadrupole_coupling_size_MHz": 14.2, "highest_NQR_line_MHz": 4.19}, "Al2": {"Vzz_1e21_V_per_m2": 3.63, "asymmetry": 0.19, "isotope": "27Al", "quadrupole_coupling_size_MHz": 12.9, "highest_NQR_line_MHz": 3.83}}}, "ground_state": {"method": "r²SCAN", "program": "dft", "energy_above_hull_meV_per_atom": 0, "magnetic_order": "none"}, "notes_on_the_results": {"notes": ["By Löwdin's projections in the DFT code, Ir's d orbitals hold 8.25 electrons, and dxy + dx²−y² − (dxz + dyz)/2 − dz² is −0.10, with z along the axis of Vzz. These counts move charge from anions to cations, so they compare only between sites with like neighbours, and to about 0.03 electron. A positive imbalance makes Vzz more positive, but uneven p orbitals, which aren't counted, often outweigh it.", "The gradient at Pt is what is left of large parts that cancel.", "The gradient at Ir is less sure than the known error says.", "At Ba1, Ba2, Pt, Al1 and Al2, a coarser mesh of k-points may change the gradient by up to a quarter, or by 0.04 × 10²¹ V/m² where it is small."]}, "run_times": {"this_property": ["r²SCAN single point with electric field gradients (8 atoms, 2,100 k-points): 2.6 min on 4 vCPUs (Intel Xeon).", "r²SCAN single point with electric field gradients on a coarser k-mesh as a check (8 atoms, 1,120 k-points): 35 s on 4 vCPUs (Intel Xeon).", "r²SCAN single point (8 atoms, 480 k-points): 33 s on 4 vCPUs (AMD EPYC).", "Together these used 15 vCPU-minutes."]}}